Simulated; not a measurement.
{"formula": "Pr3Ga3Ge2O10S3", "space_group": "P-62c", "property": "relaxed structure and ground state", "method": {"name": "AM05", "program": "VASP 6.6.1", "in_general": "The crystal is relaxed with density functional theory in VASP, a plane-wave PAW code, using AM05, a GGA functional, with spin. DFT starts from a learned potential's guess (PET-MAD or PET-OMat) where that lies near the starting structure, and from the starting structure too where the guess goes far. A few collinear magnetic orders are tried wherever a moment survives, and the relaxation keeps the starting symmetry unless such an order lowers it. All this is at 0 K, for perfectly ordered crystals, without zero-point energy, spin–orbit coupling, a Hubbard U or long-range dispersion forces. VASP gives the energies, forces and stresses, and our own optimiser moves the atoms and the cell, with the stress corrected for the finite cutoff.", "caveats": ["Holding 4f in the core can leave false steps in formation energy against La and Lu, which keep it in the valence. We haven't measured them in AM05. A frozen 4f shell overstates the lanthanides' contraction. In our r²SCAN tests against measured cells, insulators' volumes were typically 2% too large with Pr or Nd and 1 to 2% too small with Dy to Tm, against 0.5% too large with Y, La or Lu.", "Pr's filled 4f level can really lie above the anions' bands, and narrow the gap greatly. Pr₂O₃'s measured optical gap is 3.9 eV (quoted by Boust et al., arXiv:2110.00400), while in our test HSE06 gave 5.3 with that shell frozen.", "The starting structure is from Yan et al., Dalton Transactions, 2025, doi:10.1039/d5dt01100k, with one misprinted coordinate corrected.", "Our PAW files hold the 4f electrons of Pr in the core, as those of a trivalent ion, so its 4f moments and levels are left out unless a method treats that shell by name."]}, "notes": ["Pr is calculated as trivalent, with its 4f electrons held in the core, so their moment and levels are left out."], "structure": {"cell": {"a": 10.086, "c": 7.376}, "sites": [["Pr", "6h", 0.0315, 0.3864, 0.25], ["Ga", "6g", 0.8097, 0, 0], ["Ge", "4f", "1/3", "2/3", 0.0063], ["O", "2c", "1/3", "2/3", 0.25], ["O", "6g", 0.1788, 0, 0], ["O", "12i", 0.1587, 0.5038, 0.5372], ["S", "6h", 0.022, 0.6929, 0.25]], "relaxed_in": "AM05", "starting_structure": "a measured one, from a paper's table", "before_relaxation": {"space_group": "P-62c", "cell": {"a": 10.092, "c": 7.425}, "sites": [["Pr", "6h", 0.0239, 0.3814, 0.25], ["Ga", "6g", 0.8094, 0, 0], ["Ge", "4f", "1/3", "2/3", 0.0114], ["O", "2c", "1/3", "2/3", 0.25], ["O", "6g", 0.1764, 0, 0], ["O", "12i", 0.16, 0.5033, 0.5342], ["S", "6h", 0.0163, 0.6903, 0.25]]}}, "values": {"volume_Å3_per_atom": 15.47, "density_g_per_cm3": 5.28, "band_gap_eV": 3.18, "magnetic_order_without_4f_moments": "none"}, "notes_on_the_results": {"notes": ["Relaxed Pr₃Ga₃Ge₂O₁₀S₃: space group P-62c, 42 atoms in the primitive cell, 15.47 Å³ per atom, 5.28 g/cm³", "Neighbours: Pr has 7 O at 2.35 to 2.94 Å and 2 S at 3.11 and 3.14 Å [1 more S at 3.90 Å]. Ga has 2 O at 1.86 Å (114° apart) and 2 S at 2.26 Å [GaO₂S₂ tetrahedron, angles 104 to 114°]. Ge has 4 O (3 at 1.74 and 1 at 1.80 Å) [GeO₄, with angles of 101 and 117°]. O1 has 2 Ge at 1.80 Å (180° apart) and 3 Pr at 2.94 Å. O2 has 2 Ga at 1.86 Å (126° apart) and 2 Pr at 2.69 Å. O3 has 1 Ge at 1.74 Å and 2 Pr at 2.35 and 2.45 Å. S has 2 Ga at 2.26 Å (109° apart) and 2 Pr at 3.11 and 3.14 Å. The shortest Ga–Ga distance is 3.33 Å, Pr–Ge 3.45 Å, Ge–Ge 3.60 Å, Pr–Ga 3.61 Å and Pr–Pr 3.73 Å.", "Elemental O couldn't be calculated in AM05, so there is no formation energy.", "Elemental S couldn't be calculated in AM05, so there is no formation energy.", "Holding 4f in the core can leave false steps in formation energy against La and Lu, which keep it in the valence. We haven't measured them in AM05. A frozen 4f shell overstates the lanthanides' contraction. In our r²SCAN tests against measured cells, insulators' volumes were typically 2% too large with Pr or Nd and 1 to 2% too small with Dy to Tm, against 0.5% too large with Y, La or Lu. Pr's filled 4f level can really lie above the anions' bands, and narrow the gap greatly. Pr₂O₃'s measured optical gap is 3.9 eV (quoted by Boust et al., arXiv:2110.00400), while in our test HSE06 gave 5.3 with that shell frozen.", "Magnetism: no moments survive from a start with parallel spins. Pr's 4f moment is left out, since its 4f electrons are held in the core.", "Band gap (AM05): 3.18 eV. Whether it is direct is left open, since the calculated cell is nearly 2 copies of a smaller one, whose bands it folds together."]}, "run_times": {"this_calculation": ["The learned potential PET-OMat, first guess at the structure, which DFT may not use (42 atoms): 14 s on 4 vCPUs (AMD EPYC).", "VASP, AM05 single point, 2 runs (42 atoms): 3.7 min (12 k-points, spin-polarised, light settings) and 5.4 min (36 k-points) on 32 vCPUs.", "The learned potential PET-OMat, finite-difference Hessian to precondition DFT's relaxation (42 atoms): 9 s on 4 vCPUs (AMD EPYC).", "VASP, AM05 relaxation (42 atoms, 12 k-points, 3 steps): 7.0 min on 32 vCPUs (AMD EPYC).", "VASP, AM05 single point with band energies (42 atoms, 3×3×3 k-mesh, bands at 36 k-points): 11 min on 32 vCPUs (AMD EPYC).", "Together these used 14 vCPU-hours."]}}